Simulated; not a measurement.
{"title": "On bare amorphous HfO₂, SF₄ hands one F to one Hf atom, while the rest of it bonds to an O atom", "sort": "barrier of a ligand's transfer to an oxide", "process": "A model of a step in thermal atomic layer etching. Materials and reagents are varied systematically, so this pair needn't be a known or workable etch.", "equation": "O* + SF₄ → O–SF₃* + F*", "notation": "A star marks what is bound to the surface. Each gas is the one written molecule, though some would condense or form dimers, as those of Al and Ga do strongly.", "surface": "bare amorphous HfO₂. The reacting atom is one of the top Hf atoms, chosen for its low coordination. It starts with 5 O as neighbours. Only paths that hand the ligand to that atom were searched.", "series": [{"series": "On oxides, SF₄ hands one F to a metal atom, while the rest of it bonds to an O atom", "what_changes": "the surface", "here": "bare amorphous HfO₂"}, {"series": "On bare amorphous HfO₂, a reagent hands one F to one Hf atom, while the rest of it bonds to an O atom", "what_changes": "the reagent", "here": "SF₄"}, {"series": "On bare amorphous HfO₂, MF₄ hands one F to one Hf atom, while the rest of it bonds to an O atom", "what_changes": "the central atom M", "here": "S"}], "method": {"slab": "The slab was cut from a glass that the learned potential PET-MAD-S 1.6 quenched from the melt, and that r²SCAN+rVV10 relaxed to zero stress. Its lower part is held, and carries three split water molecules. That potential placed the water, and annealed the slab, and r²SCAN+rVV10 then chose among several forms. For this record DFT relaxed all but the 49 held atoms of the slab's 93 (Hf₂₈H₆O₅₉), in a periodic cell of 11.05 by 10.82 Å at 92° (1.19 nm²) that is 27.5 Å high.", "dft": "Plane-wave PAW DFT, with a cutoff of 570 eV (around which the plane waves fade out), the Γ point alone, Gaussian smearing of 0.02 eV and a dipole correction. Each gas is one molecule in a box, at the same cutoff. Structures were converged on r²SCAN+rVV10's own forces, to 0.03 eV/Å unless a doubt says otherwise, by our optimiser, in which a learned potential only chooses the next point. Each energy is then a single point with a search for lower electronic states, magnetic ones included. The values in HSE06-D3(BJ), rev-vdW-DF2, RPBE and ωB97M-V are such single points on r²SCAN+rVV10's structures, and not those methods' own minima or saddles. RPBE has no dispersion term, so can put a state that dispersion binds, as it does a large adsorbed molecule, far too high.", "search": "Paths were searched with the potential PET-MAD (PET-MAD-S 1.6, learned from r²SCAN without spin), with D3(BJ) added. From 32 choices of reacting atoms it relaxed 208 poses with the bonds half made, tried to climb from 35 of them to saddles, and drove the bonds from 20 other starts, and found 17 paths, repeats included. The choices were of these sorts: S goes to a bridging O of the same Hf atom; S goes to a bridging O that isn't bonded to that Hf atom. One of the lowest paths was then tried in DFT. A lower path, or another reaction altogether, may exist. Any barrier between the gas and the path's start wasn't searched for in DFT.", "zero_point_terms": "They are harmonic, from the vibrations of 14 atoms at and around the reacting bonds, with all the others held."}, "known_errors": ["This sort of step hasn't been checked against measurements on surfaces.", "A search with twice the effort and another seed led DFT to a highest saddle or a product over 0.1 eV lower in 8 of 28 repeated cases (by up to 1.19 eV), and to another sort of outcome in 3. On bare oxides alone, it found a lower one in 4 of 7. A finer k-mesh changed 14 cases' energies by 0.003 eV on average (0.4% of their mean size), and by at most 0.01.", "Molecules and crystals passed our check of the changes between like cases, against measured or tabulated enthalpies, which include the vibrations that these energies lack. r²SCAN+rVV10's mean errors, with their shares of the enthalpies' mean size, were 0.17 eV (5%) for 19 sublimations of halides, 0.10 eV (9%) for 13 gaseous dimers and adducts, 0.31 eV (33%) for 9 gas reactions that each exchange two to four F for Cl (half of it from InF₃ alone) and 0.33 eV (35%) for 4 reactions that form gaseous acetylacetonates. In the first two groups its values mostly lie above the enthalpies. On r²SCAN+rVV10's structures the four shares were 4, 8, 50 and 52% in HSE06-D3(BJ); 11, 10, 39 and 46% in rev-vdW-DF2; 43, 42, 41 and 53% in RPBE; 4, 5, 35 and 24% in ωB97M-V.", "Energies are electronic ones, extrapolated to no smearing, with no zero-point, thermal or entropy terms and no spin–orbit coupling. They hold for this slab and coverage, and the slab's size wasn't varied for this case.", "Products in which the halogen has also taken the site of one of the surface's O weren't sought, so the series leave out the few that turned up. "], "doubts": ["This is one patch of 1.2 nm² of one glass, whose sites differ from each other and from other patches'.", "Some of these results are doubtful; see the notes after them."], "reacting_bonds": {"site_and_mechanism": "S goes to a bridging O that isn't bonded to that Hf atom", "bonds_to_form": ["F95–Hf84", "S94–O82"], "bonds_to_break": ["S94–F95"]}, "outcome": "No barrier was found along this path. DFT followed it downhill to the reacted state. It starts 0.32 eV below the reactants apart, with the gas's nearest atom 3.3 Å from one of the surface's.", "values": [{"quantity": "barrier from the path's start to its end", "definition": "No saddle was found, in r²SCAN+rVV10. The other methods didn't test that.", "eV": {"r²SCAN+rVV10": 0.0}}, {"quantity": "reaction energy", "definition": "The energy of the path's end less that of the reactants apart. It's negative where the step releases energy. The product is the minimum in which this path ends, and may not be the lowest.", "eV": {"r²SCAN+rVV10": -2.76, "HSE06-D3(BJ)": -2.74, "rev-vdW-DF2": -2.45, "RPBE": -1.65, "ωB97M-V": -2.79}, "agreement": "The slab's 4 methods with dispersion agree on the sign, and span 0.34 eV, or 12% of r²SCAN+rVV10's value. RPBE, without dispersion, has the same sign as r²SCAN+rVV10.", "zero_point_term_to_add_eV": {"r²SCAN+rVV10": 0.02}}, {"quantity": "reaction energy to the lowest product found", "definition": "The same equation's energy, to a product that DFT relaxed from a given start, which came from a separate calculation of how this gas splits on this face. No path to that product is given. This case's series take this value. Its route or site: S goes to a bridging O that isn't bonded to that Hf atom. In it O82 is bonded to S94, Hf64 and Hf74; Hf84 is bonded to O81, O68, O83, O78, O54 and F96; S94 is bonded to O82, F97, F96 and F98; F95 is bonded to Hf79. In that product the ligand is mainly on another metal atom than the reacting one.", "eV": {"r²SCAN+rVV10": -3.17, "HSE06-D3(BJ)": -3.01, "rev-vdW-DF2": -2.78, "RPBE": -1.73, "ωB97M-V": -3.14}, "agreement": "The slab's 4 methods with dispersion agree on the sign, and span 0.39 eV, or 12% of r²SCAN+rVV10's value. RPBE, without dispersion, has the same sign as r²SCAN+rVV10."}], "states": {"about": "All of these are r²SCAN+rVV10's, unless a key names another method. An atom's number is its place in the cell, and a bonded neighbour is any atom within about 1.3 times the sum of the covalent radii, which at a saddle can be a mere contact. Energies count from the surface before the step, with any arriving gas far away. A slab's gap and edges are those of the whole thin slab at its k-points, surface states and underside included, so they aren't the material's own. Where a molecule has no bound empty level, its LUMO is a state of its box. The dipole is the whole cell's, and is positive where its positive end is on top.", "in_order": [{"state": "the surface before the step", "is": "a minimum", "bonded_neighbours_Å": {"O82": "Hf64 1.97, Hf74 2.01", "Hf84": "O68 2.01, O83 2.01, O54 2.02, O81 2.06, O78 2.22"}, "bader_charges_e": {"O82": -1.26, "Hf84": 2.67}, "gap_eV": {"r²SCAN+rVV10": 4.29, "HSE06-D3(BJ)": 5.35}, "band_edges_from_the_vacuum_eV": {"r²SCAN+rVV10": {"highest_filled": -7.09, "lowest_empty": -2.8}, "HSE06-D3(BJ)": {"highest_filled": -7.79, "lowest_empty": -2.43}}, "dipole_e_Å": -0.37}, {"state": "the arriving gas", "is": "a molecule of SF₄", "lengths_Å": {"S94–F95": 1.66}, "bonded_neighbours_Å": {"S94": "F97 1.56, F98 1.56, F96 1.66, F95 1.66", "F95": "S94 1.66"}, "bader_charges_e": {"S94": 2.69, "F95": -0.66}, "homo_lumo_gap_eV": {"r²SCAN+rVV10": 5.68, "HSE06-D3(BJ)": 7.03}}, {"state": "the path's start", "is": "no minimum, but the point from which DFT's free relaxation began, as the potential's search placed it", "energy_eV": -0.32, "lengths_Å": {"F95–Hf84": 3.84, "S94–O82": 3.34, "S94–F95": 1.69}}, {"state": "the path's end", "is": "a minimum", "energy_eV": -2.76, "lengths_Å": {"F95–Hf84": 1.91, "S94–O82": 1.66, "S94–F95": 3.34}, "bonded_neighbours_Å": {"O82": "S94 1.66, Hf64 2.20, Hf74 2.23", "Hf84": "F95 1.91, O68 2.06, O81 2.06, O83 2.18, O78 2.20, O54 2.24", "S94": "F97 1.58, F96 1.62, F98 1.68, O82 1.66", "F95": "Hf84 1.91"}, "bader_charges_e": {"O82": -1.3, "Hf84": 2.75, "S94": 2.57, "F95": -0.72, "sum over the atoms from the gas": -0.15}, "gap_eV": {"r²SCAN+rVV10": 4.25, "HSE06-D3(BJ)": 5.48}, "dipole_e_Å": -0.75}]}, "structures": {"about": "Positions in Å of the reacting groups and the atoms that hold them, with the vacuum along +z. The minima and saddles are r²SCAN+rVV10's. The slab is periodic in its plane, so two bonded atoms may be printed a cell apart.", "the path's start": "O54 0.50 6.81 13.91; Hf64 2.32 10.18 14.94; O68 3.05 8.14 14.27; Hf74 4.62 11.90 16.33; O78 0.86 4.96 15.83; O81 3.36 5.32 15.55; O82 3.10 10.62 16.70; O83 1.00 8.48 15.93; Hf84 1.97 6.81 15.31; S94 3.02 9.32 19.78; F95 2.73 7.90 18.92; F96 3.14 10.65 20.77; F97 1.48 9.58 19.72; F98 3.10 8.43 21.07", "the path's end": "O54 0.47 6.85 13.95; Hf64 2.27 10.08 14.74; O68 3.07 8.13 14.25; Hf74 4.72 12.07 16.21; O78 0.97 4.95 15.83; O81 3.43 5.25 15.16; O82 3.10 10.62 16.70; O83 1.03 8.65 15.81; Hf84 2.11 6.79 15.48; S94 2.67 10.26 18.27; F95 2.79 7.08 17.24; F96 3.94 11.17 18.70; F97 1.53 11.35 18.20; F98 2.36 10.20 19.92"}, "notes_on_the_results": {"doubts": ["Off the path, the search met a minimum at -1.51 eV in r²SCAN+rVV10, in which bonds have already changed (Hf84–F96 formed, and S94–F96 parted). So there may be an easier way, and no value counts from it."]}, "run_times": ["search for a molecule's low forms with the learned potential OrbMol-v2 (5 atoms): 15 s on 8 vCPUs (AMD EPYC).", "search for the step's paths with the learned potential PET-MAD and D3(BJ) (98 atoms): 5,368 s on 16 vCPUs (AMD EPYC).", "r²SCAN+rVV10 relaxation, with the learned potential PET-MAD choosing the steps, 10 runs (93 to 98 atoms): 51 to 151 s each on 16 vCPUs (AMD EPYC, AMD EPYC 9755, Intel Xeon).", "r²SCAN+rVV10 single point, with a search for lower electronic states, 12 runs (93 to 98 atoms): 85 to 618 s each on 16 vCPUs (AMD EPYC, AMD EPYC 9755, Intel Xeon).", "r²SCAN+rVV10 relaxation of a molecule in the DFT code, with the learned potential PET-MAD choosing the steps (5 atoms): 18 s on 8 vCPUs (AMD EPYC).", "r²SCAN+rVV10 single point of a molecule in the DFT code, with a search for lower electronic states (5 atoms): 20 s on 8 vCPUs (AMD EPYC).", "r²SCAN+rVV10 search for saddles and their ends in the DFT code, with the learned potential PET-MAD choosing the steps (98 atoms): 294 s on 16 vCPUs (AMD EPYC).", "search for the lowest product with the learned potential PET-MAD and D3(BJ) (98 atoms): 278 s on 16 vCPUs (Intel Xeon).", "rev-vdW-DF2 single point of a molecule in the DFT code, with a search for lower electronic states (5 atoms): 12 s on 8 vCPUs (AMD EPYC).", "RPBE single point of a molecule in the DFT code, with a search for lower electronic states (5 atoms): 6 s on 8 vCPUs (AMD EPYC).", "HSE06-D3(BJ) single point of a molecule in the DFT code, with a search for lower electronic states (5 atoms): 25 s on 8 vCPUs (AMD EPYC).", "ωB97M-V single point of a molecule in the DFT code, with a search for lower electronic states (5 atoms): 76 s on 8 vCPUs (AMD EPYC).", "rev-vdW-DF2 single point, with a search for lower electronic states, 2 runs (93 to 98 atoms): 45 to 127 s each on 16 vCPUs (AMD EPYC, AMD EPYC 9755).", "RPBE single point, with a search for lower electronic states, 2 runs (93 to 98 atoms): 34 to 73 s each on 16 vCPUs (AMD EPYC, AMD EPYC 9755).", "HSE06-D3(BJ) single point, with a search for lower electronic states (93 atoms): 19 s on one H200.", "ωB97M-V single point, with a search for lower electronic states (93 atoms): 39 s on one H200.", "rev-vdW-DF2 single points on 2 structures in the DFT code, with a search for lower electronic states (98 atoms): 158 s on 16 vCPUs (AMD EPYC).", "RPBE single points on 2 structures in the DFT code, with a search for lower electronic states (98 atoms): 130 s on 16 vCPUs (AMD EPYC).", "HSE06-D3(BJ) single points on 2 structures in the DFT code, with a search for lower electronic states (98 atoms): 36 s on one H200.", "ωB97M-V single points on 2 structures in the DFT code, with a search for lower electronic states (98 atoms): 99 s on one H200.", "r²SCAN+rVV10 force constants by finite differences in the DFT code, 3 runs (93 to 98 atoms): 550 to 929 s each on 16 vCPUs (AMD EPYC).", "r²SCAN+rVV10 force constants by finite differences in the DFT code (5 atoms): 120 s on 8 vCPUs (AMD EPYC).", "HSE06-D3(BJ) single point, with a search for lower electronic states (98 atoms): 19 s on one H100.", "ωB97M-V single point, with a search for lower electronic states (98 atoms): 48 s on one H100."]}